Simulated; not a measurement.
{"formula": "Nd3S2Br5", "space_group": "Pnma", "property": "effective masses", "method": {"name": "r²SCAN+rVV10 without spin–orbit coupling or phonons, as the bare bands' conductivity masses, averaged over each edge's carriers at 300 K", "program": "Our DFT code and BoltzTraP2 26.3.1", "known_error": "We have no test with 4f electrons in the core, and in our tests against HSE06 with spin–orbit coupling, r²SCAN's mean masses were 8% off for the electrons of 12 semiconductors and 13% off for the holes of nine, which were mostly too light."}, "notes": ["A carrier's mass is the harmonic mean over directions.", "The distance to the next band is the least at one k-point, among the states within 0.1 eV of the edge.", "Real 4f levels, which are left out, can lie within the gap, and then take the place of a band edge.", "Coordinates of k are in the reciprocal axes of the conventional cell.", "The remaining notes are on the crystal's structure and ground state.", "Nd is calculated as trivalent, with its 4f electrons held in the core, so their moment and levels are left out. Its PAW file is pslibrary's, regenerated with an added f projector that was set by agreement with VASP.", "The gap in r²SCAN+rVV10 is usually too narrow, but the 4f levels that are left out, above all Pr's and Tb's, can really lie inside a wide gap, and make the real one narrower still."], "values": {"electron_mass_mₑ": 2.0, "electron_masses_by_direction_mₑ": {"along b": 1.2, "along c": 2.6, "along a": 3.5}, "electron_density_of_states_mass_mₑ": 4.4, "effective_density_of_conduction_states_at_300_K_per_cm3": 2.3e+20, "conduction_bottom_at": "near k = (0.25, 0, 0)", "distance_to_the_next_conduction_band_eV": 0.0, "hole_mass_mₑ": 2.3, "hole_masses_by_direction_mₑ": {"along b": 1.0, "along a": 6.2, "along c": 6.6}, "hole_density_of_states_mass_mₑ": 5.1, "effective_density_of_valence_states_at_300_K_per_cm3": 2.9e+20, "valence_top_at": "near k = (0, 0, 0.3)", "distance_to_the_next_valence_band_eV": 0.0}, "structure": {"cell": {"a": 7.217, "b": 22.469, "c": 6.832}, "sites": [["Nd", "4c", 0.046, 0.25, 0.0556], ["Nd", "8d", 0.1202, 0.1028, 0.4457], ["S", "8d", 0.1667, 0.6741, 0.694], ["Br", "4c", 0.1685, 0.25, 0.6332], ["Br", "8d", 0.0191, 0.6192, 0.1482], ["Br", "8d", 0.182, 0.5197, 0.6641]], "relaxed_in": "r²SCAN+rVV10", "starting_structure": "a calculated one from the Materials Project"}, "ground_state": {"method": "r²SCAN+rVV10", "program": "our DFT code", "energy_above_hull_meV_per_atom": 0, "magnetic_order_without_4f_moments": "none"}, "run_times": {"this_property": ["Our DFT code, r²SCAN+rVV10 single point with band energies, 7 runs (40 atoms, 12 k-points): from 14 s (bands at 2 k-points) to 2.8 min (bands at 320 k-points) on 16 vCPUs (AMD EPYC), summing to 9.8 min.", "BoltzTraP2, band interpolation and Boltzmann transport (40 atoms, 16 bands, 586 irreducible k-points): 5 s on 4 vCPUs (AMD EPYC).", "Together these used 2.6 vCPU-hours."]}}